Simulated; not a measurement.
{"material": "amorphous Sc₂Ti₂O₇ on monolayer MoS₂", "family": "amorphous insulators on monolayer channels", "design": {"channel": "MoS2", "host": "Ti", "guest": "Sc", "share": 0.5, "nitrogen": 0}, "what": "one cell of amorphous Sc₂Ti₂O₇", "formula": "Sc20Ti20O70", "method": "Quenched from the melt with the learned potential PET-MAD, which also gave the vibrations, and relaxed with its cell in r²SCAN (our DFT code). The gap with vibrations is from one snapshot, so its difference from the gap at rest is noisy. A gap is at Γ. It passes over one filled level for every 20 anions, and up to as many empty ones that are spread over fewer than ten atoms. The optical permittivity is from r²SCAN in VASP.", "check_against_measurements": {"summary": "This method failed its check, against 20 barriers for holes by photoemission on MoS₂ and WS₂ of one or more layers. A change of insulator was 1.31 eV off (root mean square), where 0.5 was allowed and predicting no change gives 1.28. The values were 1.0 eV off, and the worst, one each of TiO₂ and ZnO, 2.5 eV. Three changes of channel on silica were 0.95 eV off, against 0.57. Six conduction edges by internal photoemission were from 0.4 eV too low to 1.4 eV too high. These figures are from before hydrogen was tethered to the anions in the melt. The channel's gap, which the barrier for electrons subtracts, is unchecked, as are the density, the permittivity and the bonds.", "properties": {}}, "caveats": ["By our own rule, a cell is partly crystallised if its cations' strongest Bragg peak is over half a perfect crystal's. Glassy ones have 0.15 to 0.4 of it, and some lie between.", "The hybrid's gaps of these glasses can miss those of real films by about 2 eV either way. Silica's is 9.9 eV against a measured 8.9 (Afanas'ev and Stesmans, 2000)."], "quench_ps": 13.8, "partly_crystallised": false, "density_g_cm3": 3.246, "optical_permittivity_zz": 4.107, "gap_ev": {"r2scan": 3.568, "hse06": 4.713, "dielectric_dependent_pbe0": 5.418, "dielectric_dependent_pbe0_with_vibrations": 5.283}, "cations": {"Sc": {"anions_around": 5.85, "median_bond_angstrom": 2.119}, "Ti": {"anions_around": 5.2, "median_bond_angstrom": 1.885}}, "largest_force_left_ev_angstrom": 0.039, "structure_from_learned_potential": {"lattice_angstrom": [[11.536, 0.0, 0.0], [0.0, 11.536, 0.0], [0.0, 0.0, 11.536]], "sites_fractional": [["Sc", 0.7227, 0.6365, 0.6872], ["O", 0.6433, 0.3173, 0.1479], ["O", 0.2278, 0.1421, 0.2999], ["Sc", 0.2831, 0.3176, 0.2761], ["O", 0.1841, 0.7021, 0.4461], ["O", 0.4454, 0.1034, 0.1788], ["O", 0.661, 0.5304, 0.3073], ["Ti", 0.9621, 0.3792, 0.428], ["O", 0.8378, 0.4052, 0.3286], ["O", 0.9672, 0.8519, 0.4704], ["O", 0.5066, 0.3764, 0.9353], ["O", 0.0831, 0.921, 0.9711], ["O", 0.4705, 0.1022, 0.3926], ["O", 0.4922, 0.9073, 0.7538], ["Ti", 0.1692, 0.5579, 0.3383], ["Sc", 0.0984, 0.0088, 0.1208], ["Ti", 0.3404, 0.0317, 0.2927], ["O", 0.7495, 0.6167, 0.0932], ["Sc", 0.9549, 0.6372, 0.8302], ["Ti", 0.7071, 0.4274, 0.4404], ["O", 0.28, 0.9435, 0.1574], ["Sc", 0.1753, 0.6704, 0.6367], ["Sc", 0.54, 0.3292, 0.7692], ["O", 0.8521, 0.3602, 0.5414], ["Ti", 0.4755, 0.5402, 0.6132], ["O", 0.1428, 0.8588, 0.6469], ["O", 0.1646, 0.5031, 0.6908], ["O", 0.2131, 0.1078, 0.0336], ["O", 0.3104, 0.0824, 0.5897], ["Ti", 0.129, 0.8841, 0.818], ["Ti", 0.8397, 0.3662, 0.708], ["O", 0.407, 0.1452, 0.9332], ["O", 0.3613, 0.8328, 0.5538], ["O", 0.0971, 0.0524, 0.5245], ["Sc", 0.5809, 0.2041, 0.285], ["Sc", 0.4498, 0.2152, 0.5316], ["O", 0.4585, 0.3412, 0.2721], ["Ti", 0.2154, 0.7681, 0.1405], ["O", 0.0902, 0.4778, 0.4557], ["O", 0.2452, 0.9233, 0.3915], ["O", 0.9195, 0.9987, 0.112], ["Ti", 0.2208, 0.9575, 0.5465], ["Sc", 0.4711, 0.5204, 0.308], ["O", 0.703, 0.3079, 0.7449], ["O", 0.3525, 0.658, 0.8234], ["Sc", 0.9319, 0.6537, 0.1329], ["Sc", 0.7812, 0.924, 0.198], ["Ti", 0.3823, 0.0358, 0.0493], ["Ti", 0.5811, 0.9508, 0.3675], ["O", 0.1578, 0.4377, 0.226], ["Sc", 0.0883, 0.4532, 0.0629], ["O", 0.8829, 0.7892, 0.2482], ["O", 0.5513, 0.7003, 0.9477], ["Ti", 0.7042, 0.7221, 0.9832], ["Ti", 0.339, 0.7723, 0.3976], ["Sc", 0.4188, 0.8171, 0.8872], ["O", 0.9891, 0.6821, 0.6559], ["Ti", 0.5087, 0.8488, 0.6156], ["O", 0.7477, 0.5635, 0.5225], ["O", 0.2839, 0.6866, 0.2539], ["O", 0.0699, 0.5253, 0.8977], ["O", 0.4946, 0.1781, 0.6925], ["O", 0.2918, 0.4976, 0.9653], ["O", 0.7393, 0.8694, 0.0374], ["O", 0.9605, 0.903, 0.7797], ["O", 0.1246, 0.6453, 0.0804], ["O", 0.2744, 0.9463, 0.8263], ["O", 0.487, 0.5148, 0.1204], ["O", 0.5468, 0.4971, 0.4771], ["O", 0.1174, 0.3124, 0.9705], ["O", 0.928, 0.735, 0.9818], ["O", 0.5681, 0.6974, 0.6023], ["Ti", 0.1524, 0.1948, 0.4892], ["O", 0.1312, 0.292, 0.6063], ["O", 0.4217, 0.3835, 0.6292], ["Ti", 0.0138, 0.7842, 0.3386], ["Ti", 0.2193, 0.6257, 0.9244], ["O", 0.8433, 0.5179, 0.7531], ["O", 0.7861, 0.7892, 0.6196], ["O", 0.0341, 0.25, 0.3903], ["O", 0.4405, 0.8901, 0.321], ["O", 0.625, 0.2871, 0.4384], ["O", 0.1286, 0.7262, 0.8203], ["O", 0.2569, 0.2448, 0.8053], ["O", 0.3093, 0.485, 0.3785], ["O", 0.4716, 0.6843, 0.3836], ["O", 0.6722, 0.8263, 0.3293], ["O", 0.5935, 0.9427, 0.5245], ["Sc", 0.2526, 0.4258, 0.558], ["Sc", 0.3613, 0.0985, 0.7681], ["O", 0.2961, 0.2771, 0.4579], ["O", 0.4732, 0.9243, 0.0071], ["O", 0.7669, 0.7074, 0.8407], ["O", 0.9253, 0.4788, 0.1138], ["Sc", 0.1151, 0.362, 0.7877], ["O", 0.9574, 0.2999, 0.775], ["Sc", 0.4621, 0.5508, 0.9177], ["Sc", 0.7575, 0.4553, 0.1726], ["Ti", 0.9337, 0.8252, 0.6261], ["Sc", 0.6456, 0.677, 0.4258], ["O", 0.6758, 0.0492, 0.2768], ["O", 0.0249, 0.6314, 0.2921], ["O", 0.2937, 0.7582, 0.0046], ["O", 0.334, 0.5935, 0.5851], ["Sc", 0.9066, 0.9021, 0.9579], ["O", 0.0949, 0.8545, 0.2174], ["O", 0.3328, 0.3088, 0.0993], ["Ti", 0.2599, 0.2419, 0.9692], ["Ti", 0.4907, 0.3633, 0.0962], ["O", 0.5586, 0.5214, 0.7539]]}, "structure_after_r2scan": {"lattice_angstrom": [[11.313, -0.367, 0.194], [-0.367, 11.511, -0.219], [0.194, -0.219, 11.712]], "sites_fractional": [["Sc", 0.7352, 0.6408, 0.677], ["O", 0.6348, 0.3113, 0.1379], ["O", 0.215, 0.1236, 0.2697], ["Sc", 0.2664, 0.3105, 0.2749], ["O", 0.1913, 0.6945, 0.4498], ["O", 0.4481, 0.1115, 0.17], ["O", 0.664, 0.5274, 0.3021], ["Ti", 0.9515, 0.372, 0.4212], ["O", 0.83, 0.394, 0.322], ["O", 0.9768, 0.842, 0.4796], ["O", 0.4989, 0.3946, 0.936], ["O", 0.0977, 0.9022, 0.987], ["O", 0.4606, 0.1029, 0.3846], ["O", 0.5059, 0.8946, 0.75], ["Ti", 0.1623, 0.5576, 0.3388], ["Sc", 0.1127, 0.0118, 0.1414], ["Ti", 0.3405, 0.0283, 0.2852], ["O", 0.7471, 0.6074, 0.0905], ["Sc", 0.954, 0.6302, 0.8306], ["Ti", 0.7038, 0.4324, 0.4353], ["O", 0.2874, 0.94, 0.1468], ["Sc", 0.1707, 0.6699, 0.6333], ["Sc", 0.536, 0.3509, 0.7667], ["O", 0.8381, 0.361, 0.5353], ["Ti", 0.4777, 0.5466, 0.6083], ["O", 0.1563, 0.8576, 0.6553], ["O", 0.1527, 0.5039, 0.6878], ["O", 0.2114, 0.1014, 0.0239], ["O", 0.3182, 0.0793, 0.597], ["Ti", 0.1426, 0.8826, 0.833], ["Ti", 0.8342, 0.3611, 0.7036], ["O", 0.4139, 0.1626, 0.9334], ["O", 0.3714, 0.8359, 0.543], ["O", 0.0952, 0.0435, 0.5376], ["Sc", 0.5751, 0.2047, 0.2768], ["Sc", 0.4443, 0.2207, 0.5291], ["O", 0.4486, 0.3351, 0.2683], ["Ti", 0.2171, 0.7696, 0.1389], ["O", 0.0786, 0.4758, 0.4571], ["O", 0.2502, 0.9255, 0.392], ["O", 0.9335, 0.9983, 0.1268], ["Ti", 0.2254, 0.9557, 0.5479], ["Sc", 0.4686, 0.5125, 0.3085], ["O", 0.6967, 0.3089, 0.7606], ["O", 0.3619, 0.6406, 0.8338], ["Sc", 0.933, 0.6534, 0.1304], ["Sc", 0.7853, 0.925, 0.2049], ["Ti", 0.3875, 0.0434, 0.0372], ["Ti", 0.5807, 0.9594, 0.3683], ["O", 0.1439, 0.4305, 0.2295], ["Sc", 0.0926, 0.4525, 0.063], ["O", 0.8762, 0.7829, 0.2535], ["O", 0.5579, 0.7039, 0.9595], ["Ti", 0.7183, 0.7154, 0.9857], ["Ti", 0.3448, 0.7725, 0.3904], ["Sc", 0.4396, 0.8126, 0.8888], ["O", 0.9814, 0.6901, 0.6637], ["Ti", 0.5202, 0.8538, 0.607], ["O", 0.7576, 0.5745, 0.5071], ["O", 0.2756, 0.6869, 0.2503], ["O", 0.0671, 0.5194, 0.8981], ["O", 0.4943, 0.1965, 0.6859], ["O", 0.2734, 0.5004, 0.9877], ["O", 0.7488, 0.8662, 0.0461], ["O", 0.981, 0.912, 0.7972], ["O", 0.116, 0.6504, 0.0771], ["O", 0.2919, 0.9508, 0.8388], ["O", 0.4822, 0.5076, 0.1289], ["O", 0.5454, 0.5033, 0.4698], ["O", 0.1081, 0.3066, 0.9695], ["O", 0.9208, 0.7319, 0.9829], ["O", 0.5799, 0.7056, 0.5862], ["Ti", 0.1338, 0.1913, 0.4994], ["O", 0.1259, 0.2902, 0.6161], ["O", 0.411, 0.389, 0.6205], ["Ti", 0.0064, 0.78, 0.3406], ["Ti", 0.2182, 0.6245, 0.92], ["O", 0.8463, 0.5146, 0.7392], ["O", 0.7932, 0.8119, 0.6403], ["O", 0.0234, 0.2389, 0.3986], ["O", 0.4437, 0.8899, 0.3049], ["O", 0.6093, 0.2915, 0.436], ["O", 0.1356, 0.7217, 0.82], ["O", 0.2563, 0.2436, 0.8063], ["O", 0.3003, 0.4792, 0.3766], ["O", 0.4729, 0.6833, 0.3735], ["O", 0.6735, 0.8368, 0.3374], ["O", 0.5939, 0.9674, 0.5233], ["Sc", 0.2464, 0.4283, 0.5549], ["Sc", 0.3659, 0.1084, 0.7696], ["O", 0.28, 0.2655, 0.451], ["O", 0.4867, 0.9419, 0.9939], ["O", 0.7709, 0.6945, 0.8392], ["O", 0.9243, 0.4781, 0.1123], ["Sc", 0.1089, 0.3609, 0.7906], ["O", 0.9471, 0.2977, 0.773], ["Sc", 0.4487, 0.5574, 0.9613], ["Sc", 0.7563, 0.4495, 0.1674], ["Ti", 0.9459, 0.8378, 0.6385], ["Sc", 0.6518, 0.6785, 0.4152], ["O", 0.6761, 0.0556, 0.2746], ["O", 0.0202, 0.6271, 0.2945], ["O", 0.306, 0.7521, 0.0057], ["O", 0.3338, 0.5981, 0.5893], ["Sc", 0.9201, 0.905, 0.97], ["O", 0.0978, 0.8518, 0.2255], ["O", 0.3193, 0.308, 0.1008], ["Ti", 0.2505, 0.2401, 0.9667], ["Ti", 0.4833, 0.3529, 0.0932], ["O", 0.5807, 0.5258, 0.7254]]}, "run_times": ["r²SCAN and HSE06 on the channel in our DFT code, 2 runs (3 to 12 atoms): 8 to 30 s each on 16 vCPUs (AMD EPYC, Intel Xeon).", "melt, quench and vibrations of the glass with PET-MAD, 6 runs (110 atoms): 2,311 to 3,301 s each on 4 vCPUs (AMD EPYC).", "r²SCAN relaxation of the glass in our DFT code, 6 runs (110 atoms): 186 to 826 s each on 16 vCPUs (AMD EPYC, Intel Xeon).", "levels of the glass in our DFT code, once with HSE06 and twice with dielectric-dependent PBE0, 6 runs (110 atoms): 238 to 871 s each on 16 vCPUs (AMD EPYC, Intel Xeon).", "melt and quench of the film with PET-MAD, 16 runs (133 atoms): 945 to 2,440 s each on 4 vCPUs (AMD EPYC, Intel Xeon).", "relaxation of the sheet on the film with PET-MAD and D3, 16 runs (169 atoms): 344 to 1,598 s each on 4 vCPUs (AMD EPYC, Intel Xeon).", "r²SCAN+rVV10 relaxation of the stack in our DFT code, 16 runs (169 atoms): 71 to 302 s each on 16 vCPUs (AMD EPYC, Intel Xeon)."]}